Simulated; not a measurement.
{"material": "amorphous SiO₂/largely crystalline HfO₂ with an oxide layer of 75% Tc and 25% Nb", "family": "dipole layers between amorphous silica and largely crystalline hafnia", "design": {"dopant": "Nb", "codopant": "Tc", "share": 75}, "added_cations_1e14_per_cm2": {"Nb": 1.81, "Tc": 5.44}, "method": "Learned potentials made this structure. NEP89 quenched the two films, and PET-MAD relaxed them, and then, with every mass set to 25 u, melted the middle of the stack at 5000 K, held it at 3200 K for 4.5 ps, cooled it to 1400 K in 9 ps and then to 100 K, and relaxed it. r²SCAN at 500 eV (PAW, Γ point, dipole correction) then relaxed it for up to 12 steps, towards 0.12 eV/Å. Atoms tagged 0 stayed where the potentials put them, and those tagged 2 moved as one body. The undoped stacks' and crystalline oxides' values were calculated beforehand in the DFT code, with the same PAW files. A threshold shift is the vacuum step of a blank, which is the same stack with a layer of HfO₂, less this stack's. In trials with Tc alone, no chain of bonds joined the silica to the hafnia in 8 of 11 cells. The shift of such a cell is that of two separate faces with the oxide between them, and not of a bonded gate stack.", "check_against_measurements": "This method missed its check: for six elements, differences between mean shifts were 0.32 V off, where 0.25 was allowed and predicting no change gives 0.44. That supports a large change's direction, and not its size. The other quantities are unchecked. No measured shift was compared for Nb. No measured shift was compared for Tc.", "limits": "There is no silicon channel, gate metal or fixed charge, and the layer was put at the interface by hand. The potentials have no explicit long-range electrostatics. PET-MAD's energies favour large dipoles more than r²SCAN's do, so it probably exaggerates differences between layers. The slab's free faces can set its gap. The melt's height is fixed by an assumed volume for each oxide, which the added thickness mostly repeats.", "note": "This is one small glass. Its step scatters from glass to glass by 0.6 to 1.2 V, depending on the layer, so only the mean of many is a prediction. A state's shares are as the DFT code divides it among the atoms, and another division would give other shares.", "zero_of_the_shifts": "The blank only adds HfO₂ to HfO₂, which should shift nothing, yet its vacuum step lies 0.26 ± 0.05 V from that of the stack with no layer, for an unknown cause. So the zero of these shifts is unsure by about that much, and those from the blank were mostly more negative than the measured ones.", "r2SCAN": {"vacuum_step_hafnia_less_silica_eV": -1.063, "slab_gap_eV": 1.614, "highest_filled_state_shares": {"Si": 0.0, "O": 0.95, "Hf": 0.04, "Tc": 0.0, "Nb": 0.01}, "lowest_empty_state_shares": {"Si": 0.0, "O": 0.49, "Hf": 0.02, "Tc": 0.49, "Nb": 0.0}, "threshold_shift_V": -0.31, "largest_force_left_eV_per_angstrom": 1.243, "dopants": {"Nb": {"effective_coordination_number": 5.23, "oxygen_bond_angstrom": 1.983, "share_of_its_oxygens_on_Si": 0.0, "share_of_its_oxygens_on_Hf": 1.0}, "Tc": {"effective_coordination_number": 3.8, "oxygen_bond_angstrom": 1.71, "share_of_its_oxygens_on_Si": 0.08, "share_of_its_oxygens_on_Hf": 0.29}}, "Si_O_Si_bridges": 47, "oxygens_on_one_Si": 2, "O_O_bonds": 0}, "structure_from_the_learned_potentials": {"cell_angstrom": [10.5, 10.5, 32.0], "elements": "Si Si Si O Si O Si O O O O Si Si Si Si O O Si O Si Si O O Si O Si O O Si O O Si O Si O Si Si O Si Si Si O O O O O O O O Si O O O O Si O O O O O O O O O O O O O O O O O O Hf Hf O O O O O O O O O Hf O O O O O O O O Hf O O O Hf O Hf O O Hf O Hf Hf Hf O O O Hf O O Hf Hf O O Hf O O Hf Hf O O O Hf Hf O O Hf Hf O Hf O O O O Hf Hf O O Hf O O O O Tc O O O O O O O O Tc Tc Tc O O O O O O Tc O O O O O O O O Nb Nb Tc O O", "tags": "1011110001110111010111011010011010000100011100000101010010010000010101112111121121112221222121112212112211222222221122221121211112112121121212211111111111111111111111111111111111", "positions_angstrom": [[2.946, 6.506, 11.61], [4.583, 10.281, 6.333], [5.744, 5.949, 11.246], [9.232, 4.867, 12.491], [9.918, 8.761, 12.274], [8.304, 3.815, 10.285], [7.96, 3.932, 8.718], [3.571, 0.845, 5.575], [2.392, 4.998, 7.837], [2.062, 2.483, 12.266], [5.863, 6.842, 9.9], [8.53, 6.253, 12.048], [2.43, 1.911, 6.092], [2.149, 1.022, 11.541], [4.601, 3.254, 10.525], [2.976, 0.909, 10.146], [4.439, 0.126, 7.936], [1.846, 3.88, 11.452], [9.932, 1.533, 7.591], [9.416, 3.669, 11.43], [9.549, 0.835, 11.419], [4.442, 6.249, 12.124], [4.771, 2.489, 9.113], [2.207, 9.123, 13.219], [5.674, 4.409, 10.755], [3.667, 1.329, 8.737], [3.024, 6.594, 9.995], [2.744, 3.464, 5.664], [8.448, 7.494, 6.89], [9.145, 7.487, 12.873], [2.778, 10.498, 12.622], [3.612, 7.319, 6.62], [1.928, 5.347, 12.147], [7.721, 10.218, 6.151], [0.664, 5.128, 5.971], [2.115, 6.365, 8.668], [6.062, 6.389, 8.358], [9.252, 2.235, 12.163], [2.249, 4.91, 6.212], [8.604, 1.15, 8.445], [9.87, 1.815, 5.987], [3.099, 3.865, 10.428], [10.386, 8.433, 10.723], [8.77, 6.495, 10.44], [9.361, 3.34, 5.65], [0.924, 1.578, 5.522], [7.606, 2.42, 8.26], [9.434, 7.773, 8.168], [8.337, 8.736, 5.849], [9.918, 7.302, 9.63], [4.711, 6.505, 7.498], [6.452, 3.558, 13.801], [7.852, 10.403, 7.764], [8.972, 10.077, 12.246], [9.651, 4.77, 6.394], [9.295, 4.494, 7.966], [0.638, 6.32, 9.292], [6.132, 10.405, 5.806], [3.072, 6.178, 5.564], [6.951, 6.196, 12.262], [4.128, 8.732, 6.034], [7.008, 7.414, 7.583], [8.808, 6.131, 6.059], [6.715, 4.896, 8.348], [2.352, 7.602, 7.63], [2.559, 7.913, 12.253], [8.712, 0.802, 5.408], [2.825, 8.944, 14.74], [2.51, 1.845, 7.719], [8.872, 0.834, 9.972], [0.71, 9.054, 16.68], [0.395, 3.743, 10.758], [8.657, 1.652, 26.519], [8.341, 6.864, 22.471], [5.881, 8.662, 21.139], [7.293, 8.66, 22.678], [4.016, 2.299, 18.246], [8.627, 3.403, 24.564], [1.483, 1.503, 19.208], [9.69, 1.66, 22.817], [0.972, 8.638, 26.592], [4.592, 8.535, 22.934], [9.452, 3.517, 20.629], [1.897, 2.39, 16.528], [4.782, 5.14, 25.049], [8.661, 8.644, 26.528], [8.624, 10.391, 24.572], [2.098, 8.595, 22.709], [5.901, 3.394, 24.752], [3.411, 1.645, 26.531], [8.63, 6.902, 24.563], [9.175, 8.866, 19.035], [0.657, 6.896, 24.763], [8.332, 3.447, 22.459], [6.905, 3.55, 20.76], [9.802, 5.148, 22.841], [3.413, 8.635, 26.519], [7.371, 6.893, 26.145], [7.898, 5.608, 15.569], [10.037, 5.148, 25.05], [4.626, 10.415, 21.025], [6.56, 1.569, 19.202], [7.366, 3.398, 26.145], [3.378, 6.874, 24.571], [5.643, 5.192, 21.16], [3.258, 10.281, 22.512], [10.037, 8.643, 25.062], [3.372, 10.397, 24.574], [3.372, 3.384, 24.565], [3.411, 5.131, 26.525], [10.038, 1.646, 25.057], [0.97, 1.646, 26.587], [0.968, 5.146, 26.583], [7.369, 10.395, 26.153], [0.655, 5.164, 21.125], [7.656, 1.278, 14.486], [0.649, 3.396, 24.766], [2.122, 10.392, 26.162], [6.222, 8.641, 26.576], [0.65, 10.393, 24.779], [2.96, 3.148, 22.479], [8.039, 2.997, 19.113], [6.216, 5.144, 26.574], [7.791, 4.875, 18.332], [8.658, 5.152, 26.515], [5.736, 1.689, 21.207], [0.211, 1.642, 20.811], [4.399, 1.574, 22.984], [1.231, 3.299, 21.491], [2.121, 6.888, 26.156], [3.091, 6.263, 19.231], [8.215, 2.627, 16.932], [4.78, 1.645, 25.054], [9.737, 6.902, 20.865], [6.218, 1.651, 26.578], [1.978, 1.182, 22.049], [7.254, 5.12, 22.721], [4.789, 8.639, 25.052], [7.593, 10.3, 18.956], [5.896, 10.395, 24.768], [4.73, 5.27, 19.351], [2.121, 3.392, 26.153], [5.903, 6.89, 24.754], [4.566, 5.393, 22.86], [1.328, 9.213, 19.734], [2.941, 10.43, 17.28], [2.59, 1.529, 17.797], [7.143, 1.776, 22.612], [0.633, 0.604, 11.204], [4.395, 3.276, 21.15], [7.852, 10.336, 16.879], [0.603, 9.115, 13.321], [4.78, 2.275, 11.832], [6.859, 6.843, 20.974], [2.122, 5.272, 22.583], [0.093, 8.071, 19.664], [6.849, 5.459, 16.88], [8.473, 1.197, 15.939], [6.164, 6.971, 17.178], [7.324, 10.357, 21.023], [10.1, 0.966, 15.595], [9.191, 1.344, 19.289], [3.03, 7.556, 17.533], [1.757, 4.87, 19.396], [2.033, 8.159, 16.203], [4.721, 1.581, 14.682], [6.202, 8.995, 19.19], [4.205, 7.195, 20.875], [1.771, 6.926, 20.779], [0.53, 7.024, 18.409], [9.664, 8.63, 23.023], [1.4, 6.784, 15.517], [3.794, 4.055, 13.929], [8.659, 10.228, 22.503], [3.061, 7.028, 22.474], [4.936, 2.866, 13.618], [5.618, 4.374, 16.469], [9.979, 10.257, 21.214]]}, "structure_after_r2SCAN": {"cell_angstrom": [10.5, 10.5, 32.0], "elements": "Si Si Si O Si O Si O O O O Si Si Si Si O O Si O Si Si O O Si O Si O O Si O O Si O Si O Si Si O Si Si Si O O O O O O O O Si O O O O Si O O O O O O O O O O O O O O O O O O Hf Hf O O O O O O O O O Hf O O O O O O O O Hf O O O Hf O Hf O O Hf O Hf Hf Hf O O O Hf O O Hf Hf O O Hf O O Hf Hf O O O Hf Hf O O Hf Hf O Hf O O O O Hf Hf O O Hf O O O O Tc O O O O O O O O Tc Tc Tc O O O O O O Tc O O O O O O O O Nb Nb Tc O O", "tags": "1011110001110111010111011010011010000100011100000101010010010000010101112111121121112221222121112212112211222222221122221121211112112121121212211111111111111111111111111111111111", "positions_angstrom": [[2.939, 6.484, 11.618], [4.583, 10.281, 6.333], [5.737, 5.939, 11.25], [9.253, 4.866, 12.472], [9.911, 8.752, 12.252], [8.315, 3.809, 10.282], [7.96, 3.932, 8.718], [3.571, 0.845, 5.575], [2.392, 4.998, 7.837], [2.082, 2.451, 12.276], [5.854, 6.829, 9.901], [8.532, 6.24, 12.033], [2.43, 1.911, 6.092], [2.159, 0.988, 11.549], [4.606, 3.236, 10.529], [2.974, 0.895, 10.142], [4.439, 0.126, 7.936], [1.856, 3.843, 11.462], [9.932, 1.533, 7.591], [9.428, 3.654, 11.428], [9.557, 0.827, 11.414], [4.438, 6.241, 12.127], [4.771, 2.489, 9.113], [2.193, 9.09, 13.232], [5.674, 4.392, 10.775], [3.667, 1.329, 8.737], [3.014, 6.572, 10.0], [2.744, 3.464, 5.664], [8.448, 7.494, 6.89], [9.135, 7.481, 12.854], [2.789, 10.457, 12.627], [3.612, 7.319, 6.62], [1.949, 5.303, 12.161], [7.721, 10.218, 6.151], [0.664, 5.128, 5.971], [2.115, 6.365, 8.668], [6.062, 6.389, 8.358], [9.264, 2.223, 12.164], [2.249, 4.91, 6.212], [8.604, 1.15, 8.445], [9.87, 1.815, 5.987], [3.107, 3.839, 10.437], [10.386, 8.423, 10.708], [8.764, 6.486, 10.425], [9.361, 3.34, 5.65], [0.924, 1.578, 5.522], [7.606, 2.42, 8.26], [9.434, 7.773, 8.168], [8.337, 8.736, 5.849], [9.918, 7.291, 9.625], [4.711, 6.505, 7.498], [6.685, 3.29, 13.65], [7.852, 10.403, 7.764], [8.961, 10.06, 12.211], [9.651, 4.77, 6.394], [9.295, 4.494, 7.966], [0.635, 6.311, 9.28], [6.132, 10.405, 5.806], [3.072, 6.178, 5.564], [6.954, 6.172, 12.256], [4.128, 8.732, 6.034], [7.008, 7.414, 7.583], [8.808, 6.131, 6.059], [6.715, 4.896, 8.348], [2.352, 7.602, 7.63], [2.526, 7.88, 12.254], [8.712, 0.802, 5.408], [2.751, 8.837, 14.757], [2.51, 1.845, 7.719], [8.886, 0.836, 9.964], [0.459, 8.275, 16.426], [0.409, 3.717, 10.758], [8.338, 1.017, 26.409], [8.037, 6.232, 22.348], [5.571, 8.016, 20.97], [6.963, 8.026, 22.536], [3.845, 1.369, 18.302], [8.308, 2.767, 24.455], [1.158, 0.961, 18.996], [9.429, 1.044, 22.705], [0.654, 8.003, 26.482], [4.238, 7.902, 22.81], [9.29, 2.904, 20.533], [1.912, 1.748, 16.436], [4.463, 4.505, 24.939], [8.342, 8.009, 26.418], [8.306, 9.756, 24.463], [1.714, 8.034, 22.613], [5.583, 2.758, 24.642], [3.093, 1.009, 26.421], [8.311, 6.267, 24.453], [8.846, 8.126, 18.924], [0.338, 6.261, 24.653], [8.084, 2.81, 22.36], [6.737, 2.901, 20.649], [9.504, 4.482, 22.752], [3.094, 8.0, 26.409], [7.052, 6.258, 26.035], [7.939, 5.138, 15.589], [9.718, 4.513, 24.94], [4.372, 9.788, 20.914], [6.379, 0.97, 19.051], [7.047, 2.762, 26.035], [3.059, 6.238, 24.461], [5.427, 4.468, 21.002], [2.996, 9.712, 22.389], [9.718, 8.008, 24.952], [3.053, 9.762, 24.464], [3.054, 2.749, 24.455], [3.092, 4.496, 26.415], [9.719, 1.01, 24.947], [0.652, 1.011, 26.477], [0.649, 4.511, 26.473], [7.05, 9.76, 26.043], [0.374, 4.465, 21.037], [7.654, 0.823, 14.403], [0.331, 2.76, 24.656], [1.803, 9.756, 26.052], [5.903, 8.006, 26.467], [0.332, 9.758, 24.669], [2.905, 2.805, 22.355], [7.887, 2.371, 19.002], [5.897, 4.509, 26.464], [7.597, 4.295, 18.299], [8.339, 4.517, 26.406], [5.512, 1.016, 21.026], [-0.009, 0.984, 20.755], [4.062, 1.017, 22.841], [1.099, 2.628, 21.515], [1.802, 6.252, 26.046], [2.818, 5.679, 19.123], [8.168, 2.096, 16.853], [4.462, 1.01, 24.945], [9.407, 6.185, 20.738], [5.9, 1.015, 26.468], [1.615, 0.272, 21.671], [6.958, 4.477, 22.617], [4.47, 8.004, 24.942], [7.36, 9.663, 18.82], [5.578, 9.759, 24.658], [4.478, 4.731, 19.248], [1.802, 2.756, 26.044], [5.584, 6.255, 24.644], [4.235, 4.487, 22.692], [0.964, 8.562, 19.521], [2.564, 9.659, 17.255], [2.376, 0.811, 17.733], [6.883, 1.103, 22.486], [0.639, 0.587, 11.209], [4.214, 2.6, 20.892], [7.704, 9.798, 16.75], [0.588, 9.109, 13.296], [4.8, 2.216, 11.804], [6.533, 6.195, 20.862], [1.796, 4.761, 22.51], [-0.202, 7.35, 19.514], [6.782, 4.884, 16.782], [8.418, 0.657, 15.877], [5.986, 6.338, 17.056], [7.011, 9.719, 20.877], [10.052, 0.405, 15.6], [8.966, 0.692, 19.187], [2.787, 6.974, 17.422], [1.57, 4.222, 19.376], [1.962, 7.722, 16.048], [4.886, 1.368, 14.57], [5.922, 8.401, 19.042], [3.818, 6.651, 20.753], [1.376, 6.344, 20.652], [0.223, 6.294, 18.272], [9.334, 7.98, 22.906], [1.7, 6.423, 15.053], [4.02, 3.934, 13.965], [8.328, 9.589, 22.377], [2.664, 6.526, 22.351], [5.108, 2.712, 13.59], [5.672, 3.721, 16.252], [9.616, 9.62, 21.088]]}, "run_times": ["melt and quench of 2 cells with the learned potential PET-MAD, 64 runs (178 atoms): 2,289 to 5,426 s each on 4 vCPUs (AMD EPYC, Intel Xeon).", "r²SCAN relaxation, 127 runs (178 atoms): 216 to 880 s each on 16 vCPUs (AMD EPYC, Intel Xeon).", "HSE06 single point, 4 runs (178 atoms): 954 to 1,669 s each on 16 vCPUs (AMD EPYC, Intel Xeon)."]}